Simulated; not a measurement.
{"formula": "Cu2ZnSnSe4", "space_group": "I-42m", "property": "the band gap in LAK, TASK, mTASK or HLE17, semilocal stand-ins for a hybrid", "method": {"name": "a meta-GGA made for gaps, starting from the crystal as relaxed in r²SCAN", "program": "VASP 6.6.1", "settings": {"functional": "LAK"}, "run_in": "LAK", "in_general": "Each meta-GGA is self-consistent on the ground state's structure and magnetic order, without spin–orbit coupling. In our tests against measured gaps, mean errors for s–p semiconductors and wide-gap insulators were: TASK +0.1 and −0.5 eV, mTASK +0.4 and +0.5, LAK −0.2 and −2.4, HLE17 −0.3 and −1.7, and r²SCAN −0.6 and −2.5. All were low for oxides with empty d shells, and TASK averaged −0.7 in oxides and fluorides. VASP gives the levels, and our own scripts find the band edges. Any check in GPAW calls Libxc through a wrapper of our own for LAK and HLE17, and makes some of its PAW files afresh."}, "values": {"band_gap_in_LAK_in_eV": 0.2, "excess_of_the_least_direct_gap_over_the_band_gap_in_LAK_in_eV": 0}, "structure": {"cell": {"a": 5.689, "c": 11.422}, "sites": [["Cu", "4d", 0, 0.5, 0.25], ["Zn", "2a", 0, 0, 0], ["Sn", "2b", 0, 0, 0.5], ["Se", "8i", 0.2411, 0.2411, 0.1342]], "relaxed_in": "r²SCAN", "starting_structure": "a calculated one from the Materials Project"}, "notes_on_the_results": {"notes": ["Band gap in LAK, by VASP, on the structure that r²SCAN gave: 0.20 eV, direct, at Γ.", "Band gap in r²SCAN itself, by our DFT code in the ground state: none, or under 0.05 eV, as the valence and conduction bands touch or nearly do. Both edges are at Γ. The bands cross or nearly do, for instance at Γ."], "on_the_method": {"caveats": ["This is the stannite ordering. Neutron studies find the kesterite ordering, with Cu and Zn partly mixed."]}}, "run_times": {"this_calculation": ["VASP, LAK ground state and band-edge search (8 atoms, 147 k-points): 4.3 min on 16 vCPUs (AMD EPYC)."]}}